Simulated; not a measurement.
{"formula": "TiFe2Pd9", "space_group": "P4/mmm", "property": "plasma frequency and Fermi velocity", "method": {"name": "r²SCAN", "program": "The DFT code and BoltzTraP2 26.3.1", "known_error": "In our tests on 28 metals, its plasma frequencies missed the measured ones by 13% in the median and were mostly too high, most of all in the magnets Fe and FeSn, at 1.7 and 2.6 times the measured."}, "notes": ["BoltzTraP2 interpolated the bands from 767 irreducible k-points. The sums over the Fermi surface are at 300 K, without spin–orbit coupling. The plasma frequency is Drude's, unscreened. All electrons are taken to have one mean free path λ, which isn't calculated. Correlations that make electrons heavier are left out.", "These are the figures of the magnetic order that is given, and can change much with that order.", "The remaining notes are on the crystal's structure and ground state.", "r²SCAN puts the magnetic metals Cr, Fe and Co too low in energy beside many of their compounds, so one that has been made can seem unstable, most of all where that element is among its competing phases.", "r²SCAN can give a metal moments that are too large, or that the real one lacks, and can choose the wrong order."], "structure": {"cell": {"a": 3.872, "c": 11.632}, "sites": [["Ti", "1a", 0, 0, 0], ["Fe", "2g", 0, 0, 0.3362], ["Pd", "1c", 0.5, 0.5, 0], ["Pd", "2e", 0, 0.5, 0.5], ["Pd", "2h", 0.5, 0.5, 0.3332], ["Pd", "4i", 0, 0.5, 0.1668]], "relaxed_in": "r²SCAN", "starting_structure": "a calculated one from the Alexandria database"}, "values": {"plasma_frequency_eV": 3.65, "rms_fermi_velocity_1e5_m_per_s": 4.34, "resistivity_times_mean_free_path_1e-16_ohm_m2": 19.1, "lowest_plasma_frequency_eV": 2.72, "highest_plasma_frequency_eV": 4.04, "resistivity_times_mean_free_path_along_best_axis_1e-16_ohm_m2": 16.1, "resistivity_times_mean_free_path_along_worst_axis_1e-16_ohm_m2": 30.4, "spin_polarisation_of_current_percent": 42}, "ground_state": {"method": "r²SCAN", "program": "dft", "energy_above_hull_meV_per_atom": 7, "magnetic_order": "ferromagnetic"}, "notes_on_the_results": {"notes": ["The plasma frequency is 4.04 eV in the ab plane and 2.72 along c, with a root mean square of 3.65.", "The resistivity times λ is 16.1 × 10⁻¹⁶ Ω m² in the ab plane and 30.4 along c, with a harmonic mean of 19.1.", "The mean plasma frequency is 3.08 eV for the majority spin and 1.96 eV for the minority spin, which add in squares. In these sums the two spins have 0.15 and 0.25 states per eV and atom, with root-mean-square velocities of 6.02 and 2.93 × 10⁵ m/s. With one relaxation time, the current's spin polarisation is 42%, in favour of the majority spin."]}, "run_times": {"this_property": ["r²SCAN single point with band energies, 9 runs (12 atoms, 648 k-points, spin-polarised): from 21 s (bands at 56 k-points) to 63 s (bands at 320 k-points) on 16 vCPUs (AMD EPYC), summing to 5.8 min.", "BoltzTraP2, band interpolation and Boltzmann transport, 4 runs (12 atoms): from 8 s (19 bands, 56 irreducible k-points) to 12 s (20 bands, 767 irreducible k-points) on 4 vCPUs (AMD EPYC), summing to 40 s.", "Together these used 95 vCPU-minutes."]}}